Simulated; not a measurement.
{"formula": "TaMn2Ga5", "space_group": "I4/mmm", "property": "magnetocrystalline anisotropy and orbital moments", "method": {"name": "r²SCAN with spin–orbit coupling, in the projected form, by second variation, summed by tetrahedra", "program": "dft", "known_error": "On 20 ferromagnetic metals in our tests, given their measured structures and orders, it had the measured easy direction for 16 and the anisotropy constant within a factor of two for 10, but another order can reverse its sign. r²SCAN has no unique form for spins that can tilt. On 60 random magnets with small cells, in the DFT code but with smearing, older PAW data and coarser k-meshes, the spin–orbit part in its multicollinear form, which we trust less, differed from the projected form's by a median of 21%, and had the other sign for 6. In the projected form, second variation came within 10% of self-consistent runs for 56 of the 58 of those that had both."}, "notes": ["The anisotropy field is 2K/M, the magnetic hardness is √(K/μ₀M²), and the bound on the energy product is for a coercivity as large as that field.", "With so heavy an element, second variation can be a third off a self-consistent result.", "The anisotropy is for 0 K, and includes the dipolar energy. We haven't tested the orbital moments against measurements.", "An element's sites are numbered as they come in the structure.", "The remaining notes are on the crystal's structure and ground state.", "r²SCAN can give a metal moments that are too large, or that the real one lacks, and can choose the wrong order."], "values": {"anisotropy_constant_MJ_per_m3": 0.27, "anisotropy_energy_meV_per_magnetic_atom": 0.099, "easy_axis": "c", "direction_is_clear_of_the_k_point_error": true, "anisotropy_field_T": 1.1, "magnetic_hardness_parameter": 0.97, "bound_on_the_energy_product_kJ_per_m3": 72, "spin_magnetisation_T": 0.6, "orbital_moments_μB": {"spins along c": {"Ta": -0.006, "Mn": 0.025}, "spins along a": {"Ta": -0.008, "Mn": 0.021}}}, "structure": {"cell": {"a": 3.851, "c": 15.859}, "sites": [["Ta", "2a", 0, 0, 0], ["Mn", "4e", 0, 0, 0.2461], ["Ga", "2b", 0, 0, 0.5], ["Ga", "8g", 0, 0.5, 0.1353]], "relaxed_in": "r²SCAN", "starting_structure": "a calculated one from the Alexandria database"}, "ground_state": {"method": "r²SCAN", "program": "dft", "energy_above_hull_meV_per_atom": 62, "magnetic_order": "ferromagnetic"}, "notes_on_the_results": {"notes": ["Spin–orbit coupling is added to the collinear state by second variation. In r²SCAN the spin moments within atomic spheres are Mn 3.17, Ga2 −0.07 μB.", "The easy axis is c. Spins at right angles to it, along a, cost 0.099 meV per magnetic atom more, so K = 0.271 MJ/m³, to within about 0.030 from the k-points and how they are summed.", "In meV per magnetic atom, the energy along a less that along c is made of +0.229 from spin–orbit coupling in second variation with smearing, −0.007 from removing the smearing and −0.122 from the dipolar fields between the atoms (without a sample's shape). Half the change in each element's spin–orbit energy is Ta +0.228, Mn −0.001, Ga +0.008. That splits what two elements cause together equally between them, and would add up to the first part if second order were exact.", "Orbital moments are means over a site's atoms, projected on orthogonalised (Löwdin) atomic orbitals, in second variation, and positive where parallel to the atom's spin.", "The dipolar part is summed over the spin density of the run without spin–orbit coupling. It leaves out each atom's field on itself, taking an atom to be all the points that lie nearest to it. With touching spheres as the atoms, it would be −0.120 meV per magnetic atom, in place of −0.122.", "In its projected form, r²SCAN sees the spin density only along the direction that is being tested, so a tilt of the spins away from that direction has no exchange field.", "The finest k-mesh has 4,096 points. The directions' energies are summed on it by tetrahedra, which have no smearing but converge more slowly with the k-mesh. The density, the spin and orbital moments and the elements' shares have a Gaussian smearing of 0.1 eV. The PAW data and the cutoff, of 528 eV, are the defaults of the DFT code."]}, "run_times": {"this_property": ["r²SCAN single point (8 atoms, 512 k-points, spin-polarised): 15 s on 4 vCPUs (Intel Xeon).", "NumPy and SciPy, dipolar sum over the spin density: 3 s on 4 vCPUs (Intel Xeon).", "r²SCAN single point with force-theorem magnetic anisotropy, continued from the converged state, 2 runs (8 atoms, 512 k-points, spin-polarised): 48 s and 2.5 min (4,096-point k-mesh for the non-self-consistent bands) on 4 vCPUs (Intel Xeon).", "Together these used 14 vCPU-minutes."]}}